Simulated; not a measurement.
{"film": "amorphous Ga–Zn oxide (Ga:Zn = 1:2)", "defect": "one added O", "series": "Added O atoms in amorphous Ga–Zn oxide (Ga:Zn = 1:2), from site to site", "method": "Plane-wave PAW DFT in our DFT code, at the one k-point (¼, ¼, ¼) and at the film's own fixed lattice. r²SCAN found the structures, with the middle of a smooth cutoff at 330 eV in the searches and then at 540 eV. HSE06, DD-PBE0 and HISS are single points at those structures, at 510 eV. DD-PBE0 has 1/ε∞ = 0.302 of exact exchange, by the film's calculated ε∞, and HISS is a double range-separated hybrid. An even number of electrons was relaxed without spin, and then tested for a lower magnetic state in r²SCAN, but in the hybrids only at a peroxide's saddles with a narrow gap. \"HSE06, relaxed\" is no single point, but has each structure converged again in HSE06. At each charge DFT relaxed starting structures about the site. Where a first round of those gave a form of the wanted sort, with an even number of electrons, a learned potential proposed more. The lowest form of that sort was taken, which needn't be the lowest in the cell. Where hops were searched, it then settled, step by step, into any lower minimum that it reaches with its charge kept, either over less than 0.2 eV or, if that minimum is no hop away, by a way no higher than its lowest hop. The film wasn't annealed about it. At −2 the added O is an oxide ion like the rest, and is taken to be the one that is left over when all O are matched to the perfect film's sites by the least movement. At 0 two O are bonded, as a peroxide. The first starts lay within about 3.5 Å of the chosen O, and were followed wherever they relaxed to. The charge −1, which has one hole within 4.2 Å of the added O, was searched from their forms. A single hole counts as trapped if two atoms have at least 0.45 of its spin in r²SCAN, by Hirshfeld's moments. r²SCAN tends to spread a hole, and to distort the film too little about it. It may find none where a hybrid would, and the hybrids' single points may bind one too weakly. That, or a missed form, would make the correlation energy U too low. So a hole was also relaxed in HSE06 directly, with the metals pushed back from one O near the defect, and the spin set there. It began from r²SCAN's lowest minimum, or from the form with no hole, and r²SCAN's starts may include its result. In \"HSE06, relaxed\", levels and comparisons between sites take the lower of the two forms, unless that hole went over 4.2 Å away. Where it's over 0.1 eV the lower, those comparisons leave out the other methods' values that involve this charge, as a film's means always do. They leave out those values in every method where HSE06's hole didn't stay at the defect, and r²SCAN's lies over 0.2 eV above one that spread or went elsewhere. A formation energy has the Fermi level at the same method's conduction edge, counts O from ½O₂ at rest, and has Kumagai and Oba's correction for a charge's images. A level (q/q′) is the Fermi level at which those charges' lowest forms tie. Unless they say otherwise, levels are counted from the same method's conduction edge in the perfect cell, with its atoms at rest, so a positive one is in the band. The valence edge is that cell's highest filled level, and a level under it means that the holes would rather be in the band. Two charges' forms may lie at different places, and what is calculated from both then includes the energy of that move. The edges are from a 2×2×2 mesh through Γ. Electrons that spread over more than a quarter of the atoms are the band's, and give no value. Atoms' charges and spins, lengths and harmonic wavenumbers are r²SCAN's, the last with all but the defect's own atoms held. A free energy adds the ideal gases, those atoms' modes and an O₂'s spin states, less the chosen O's three modes for each O of the film that those atoms include or replace, and no other change in the film's vibrations or edges. To see whether the glass itself had relaxed, each of r²SCAN's forms was undone and relaxed, which can miss a gain. A form one hop away wasn't, and may include one. It's the end of a hop that was recorded, and others may end lower. In, Ga and Zn count as bonded to O, F or N within 2.65, 2.35 and 2.5 Å, and to Cl within 0.35 more. Two anions are bonded within 2.1 Å, or 2.3 with Cl. A metal's count of O leaves out an added O₂. Its bond to O is broken or made if it passes that length by 0.15 Å on both sides. Coordinates are in Å from the middle of the defect's anions, or from the O that has most of a lone hole, as are a form's distances to the chosen site and to other forms. The film's change leaves out any atom that is added or taken out, with its bonds.", "film's_making": "The film is modelled by 7 cubic, periodic and stoichiometric cells of 156 atoms, with no surface and no hydrogen of their own. A learned potential cooled each from a melt, at 30 K/ps from 1,900 to 700 K, at no pressure. Most compositions were cooled more slowly, but those like this one then tend to crystallise. 1 more of this film's cells was dropped for beginning to crystallise. r²SCAN relaxed the cells to zero pressure, though a cube keeps a shear stress of about 1 GPa, and aged them: it put a vacancy (neutral, and +2) or a proton at each O, or a hydride beside each metal atom, relaxed, undid that and relaxed again, and kept any form that was over 0.04 eV lower with no O–O or metal–metal bond. A wider search can still find lower ones. A sputtered or ALD film isn't made so, and its structure may differ.", "known_errors": "At 30 sites of ten such defects in three compositions, r²SCAN's search was repeated with up to twice the starts and other random shakes. Of their 55 forms, 51 kept their energy within 0.05 eV. The other four differed by 0.3 to 0.5 eV (20 to 35% of r²SCAN's mean gap), two each way, so a search can miss a lower form. In cells four times as large, relaxed again in r²SCAN at the lower cutoff and with no new search, 55 formation energies moved by 0.13 eV, and 39 levels by 0.12 (root mean squares; both about 9% of that gap). Those of charged added O, of two holes and of two trapped electrons moved by up to 0.5. At the same structures, 16 r²SCAN levels differed in VASP by 0.04 eV, and 47 formation energies by 0.08 (root mean squares; 3 and 6% of that gap). From each method's conduction edge, 27 two-electron levels of added O, and of N, F or Cl in an O's place, lay on average 0.60 eV higher in r²SCAN than in the RPA with G₀W₀'s edge, and 0.42 higher in HSE06 (20 and 14% of G₀W₀'s gap). DD-PBE0's and HISS's differed from the RPA's by 2 and 4% of it (root mean squares).", "lab_check": "No energy or level of this defect in an amorphous film was compared with a measurement, so those and their trends with composition are unchecked. We found no sound measured energy of a peroxide of In, Ga or Zn. In crystals, the enthalpies of making Li₂O₂, SrO₂ and BaO₂ from their metals' oxides and O₂ were compared with measured ones, at 298 K and with r²SCAN's harmonic modes. HSE06's were too high by 0.29 eV for each added O (a root mean square; 49% of their size), which misses our bar of 0.2 eV, DD-PBE0's by 49%, HISS's by 41% and r²SCAN's by 27%. HSE06's changes between metals were off by 17% of the measured changes, within our bar of 50%. HSE06's gap of amorphous InGaZnO₄ is 21% under measured ones, and DD-PBE0's and HISS's are 8 to 9% over.", "cell": {"atoms": "Ga24 Zn48 O84", "side_Å": 12.61, "film's_density_g/cm³": 5.14}, "site": "cell 3, site 113, an O that was chosen at random, apart from its cell's others", "cell's_gap_eV": {"r²SCAN": 1.33, "HSE06": 2.56, "DD-PBE0": 3.78, "HISS": 3.45, "HSE06, relaxed": 2.59}, "calculated_static_permittivity_in_the_correction": 10.6, "charges": [{"charge": "0", "starting_structures": "48", "it_is": "a peroxide ion", "bonds": ["O–O at 1.491 Å"], "its_anions": [{"atom": "O", "its_metals_(and_how_many_O_each_has)": "Zn at 1.92 Å (4 O), Zn at 2.08 Å (4 O)", "Bader_charge_e": -0.69}, {"atom": "O", "its_metals_(and_how_many_O_each_has)": "Ga at 1.88 Å (4 O), Zn at 2.03 Å (4 O)", "Bader_charge_e": -0.72}], "from_the_chosen_site_Å": 3.15, "film's_change": {"furthest_move": "O by 0.61 Å", "move_over_0.5_Å": "2 O", "bonds_broken": "4 Zn–O", "bonds_made": "2 Zn–O"}, "atoms_within_3.5_Å_xyz": "O 0.54 0.45 0.26; O -0.54 -0.45 -0.26; Ga -1.67 -0.39 1.24; Zn 1.95 -0.63 0.97; Zn 0.51 1.89 -1.25; Zn 0.14 -1.14 -2.04; O 1.92 -1.79 -1.06; O 0.81 0.60 -2.64; O -1.71 1.30 1.94; O -1.12 -1.81 2.37; O -0.77 3.13 -0.78; Zn -1.14 3.02 1.06; O -3.33 -0.79 0.47; O 2.67 0.97 2.02", "its_own_atoms'_wavenumbers_cm⁻¹": [868, 599, 484, 282, 238, 196], "formation_energy_eV": {"r²SCAN": 0.82, "HSE06": 0.95, "DD-PBE0": 0.89, "HISS": 0.75, "HSE06, relaxed": 0.93}, "to_add_for_a_free_energy_eV": {"against": "0.2 bar of O₂"}}, {"charge": "−1", "starting_structures": "9, of which 7 spread the hole over many atoms", "its_anions": [{"atom": "O", "its_metals_(and_how_many_O_each_has)": "Zn at 1.97 Å (4 O), Zn at 1.99 Å (4 O), Zn at 1.99 Å (5 O)", "Bader_charge_e": -0.97, "spin": 0.53}], "atoms_with_at_least_0.1_of_the_hole's_spin": [{"atom": "O", "its_metals_(and_how_many_O_each_has)": "Zn at 1.97 Å (4 O), Zn at 1.99 Å (4 O), Zn at 1.99 Å (5 O)", "Bader_charge_e": -0.97, "spin": 0.53, "is_the_defect's_own_atom": true}, {"atom": "O", "its_metals_(and_how_many_O_each_has)": "Ga at 1.83 Å (4 O), Zn at 1.92 Å (4 O), Zn at 1.99 Å (4 O)", "Bader_charge_e": -1.11, "spin": 0.32, "from_the_first_Å": 2.32, "is_the_defect's_own_atom": false}], "from_the_chosen_site_Å": 3.52, "film's_change": {"furthest_move": "O by 1.48 Å", "move_over_0.5_Å": "6 O, 5 Zn and 1 Ga", "bonds_broken": "6 Zn–O", "bonds_made": "2 Ga–O and 3 Zn–O"}, "atoms_within_3.5_Å_xyz": "O 0.00 0.00 0.00; Zn 1.55 -1.21 0.21; Zn -0.78 0.88 -1.60; Zn -0.09 0.79 1.82; O -1.93 -0.67 -1.10; O 1.89 0.55 1.44; Zn 1.68 2.18 0.28; Ga -2.70 -0.73 0.56; O -0.13 2.74 1.12; O -2.50 0.93 1.38; O 0.47 -2.41 -1.80; O 0.55 0.33 -3.00; O 1.37 -2.53 1.55; O -1.68 2.51 -1.38; Zn -1.44 -2.16 -2.20; O 2.61 1.75 -1.40; Zn -2.07 2.76 0.45; O 2.90 -1.54 -1.22", "formation_energy_eV": {"r²SCAN": -0.42, "HSE06": -0.27, "DD-PBE0": -0.76, "HISS": -0.59, "HSE06, relaxed": -0.28}, "of_which_the_images'_correction_in_r²SCAN_eV": 0.07, "the_hole_as_it_relaxed_in_HSE06_directly,_with_that_method's_lengths_and_spins": {"its_anions": [{"atom": "O", "its_metals_(and_how_many_O_each_has)": "Zn at 1.99 Å (4 O), Zn at 2.00 Å (4 O), Zn at 2.01 Å (5 O)", "spin": 0.6}], "atoms_with_at_least_0.1_of_the_hole's_spin": [{"atom": "O", "its_metals_(and_how_many_O_each_has)": "Zn at 1.99 Å (4 O), Zn at 2.00 Å (4 O), Zn at 2.01 Å (5 O)", "spin": 0.6, "is_the_defect's_own_atom": true}, {"atom": "O", "its_metals_(and_how_many_O_each_has)": "Ga at 1.82 Å (4 O), Zn at 1.92 Å (4 O), Zn at 1.99 Å (4 O)", "spin": 0.29, "from_the_first_Å": 2.27, "is_the_defect's_own_atom": false}], "from_the_chosen_site_Å": 3.53, "from_the_other_charges'_forms_Å": {"0": 1.2, "−2": 2.7}, "film's_change": {"furthest_move": "O by 1.48 Å", "move_over_0.5_Å": "6 O, 5 Zn and 1 Ga", "bonds_broken": "6 Zn–O", "bonds_made": "2 Ga–O and 3 Zn–O"}, "formation_energy_eV": {"HSE06, relaxed": -0.28}}}, {"charge": "−2", "starting_structures": "57", "it_is": "an oxide ion", "its_anions": [{"atom": "O", "its_metals_(and_how_many_O_each_has)": "Ga at 1.84 Å (5 O), Zn at 1.87 Å (4 O), Zn at 1.97 Å (4 O)", "Bader_charge_e": -1.25}], "from_the_chosen_site_Å": 3.6, "film's_change": {"furthest_move": "O by 1.56 Å", "move_over_0.5_Å": "8 O, 5 Zn and 1 Ga", "bonds_broken": "6 Zn–O", "bonds_made": "2 Ga–O and 4 Zn–O"}, "atoms_within_3.5_Å_xyz": "O 0.00 0.00 0.00; Ga -0.03 -0.06 1.84; Zn 0.74 -1.48 -0.88; Zn 1.41 1.37 -0.11; O 1.94 0.41 1.66; O -2.22 -0.45 1.43; O -0.98 -2.62 -0.62; O -1.68 1.89 -1.75; Ga -2.39 -2.01 0.46; O 0.63 3.10 0.06; O -0.29 1.60 2.77; O 2.65 -1.78 -0.41; O 2.82 0.97 -1.53; O 0.18 -1.52 3.13", "its_own_atoms'_wavenumbers_cm⁻¹": [620, 460, 412], "highest_filled_Kohn–Sham_level,_where_it's_over_the_valence_edge_and_lies_at_the_defect,_from_the_conduction_edge_eV": {"HSE06": -2.12, "DD-PBE0": -3.34}, "formation_energy_eV": {"r²SCAN": -1.5, "HSE06": -1.79, "DD-PBE0": -2.79, "HISS": -2.49, "HSE06, relaxed": -1.8}, "of_which_the_images'_correction_in_r²SCAN_eV": 0.28, "to_add_for_a_free_energy_eV": {"against": "0.2 bar of O₂"}}], "between_the_charges'_forms_in_r²SCAN_Å": {"0 and −1": 1.2, "0 and −2": 1.6, "−1 and −2": 2.7}, "levels_from_the_conduction_edge_eV": {"(0/−2)": {"r²SCAN": -1.16, "HSE06": -1.37, "DD-PBE0": -1.84, "HISS": -1.62, "HSE06, relaxed": -1.37}, "(0/−1)": {"r²SCAN": -1.24, "HSE06": -1.21, "DD-PBE0": -1.65, "HISS": -1.34, "HSE06, relaxed": -1.21}, "(−1/−2)": {"r²SCAN": -1.08, "HSE06": -1.52, "DD-PBE0": -2.02, "HISS": -1.9, "HSE06, relaxed": -1.52}}, "those_levels_over_the_valence_edge_eV": {"(0/−2)": {"r²SCAN": 0.17, "HSE06": 1.19, "DD-PBE0": 1.94, "HISS": 1.83, "HSE06, relaxed": 1.22}, "(0/−1)": {"r²SCAN": 0.09, "HSE06": 1.34, "DD-PBE0": 2.12, "HISS": 2.11, "HSE06, relaxed": 1.38}, "(−1/−2)": {"r²SCAN": 0.25, "HSE06": 1.04, "DD-PBE0": 1.75, "HISS": 1.55, "HSE06, relaxed": 1.07}}, "correlation_energy_U,_the_second_electron's_level_less_the_first's_eV": {"r²SCAN": 0.16, "HSE06": -0.31, "DD-PBE0": -0.37, "HISS": -0.56, "HSE06, relaxed": -0.31}, "stablest_of_these_charges_at_the_conduction_edge,_before_any_hop": {"r²SCAN": "−2", "HSE06": "−2", "DD-PBE0": "−2", "HISS": "−2", "HSE06, relaxed": "−2"}, "those_methods_agree_on_it": true, "notes": ["At charge −2, the film doesn't go back once the defect is undone, but in r²SCAN stays 0.05 eV over where it began."], "note_on_the_runs": "A run of rough relaxations has up to four, with the time of all and the steps of the longest.", "run_times": ["rough r²SCAN relaxations of a search, in our DFT code, 45 runs (156 to 157 atoms): 56 to 1,378 s each on 4 vCPUs (AMD EPYC, Intel Xeon).", "relaxations with a learned potential, and not DFT, 2 runs (157 atoms): 5 to 6 s each on one shared H100.", "r²SCAN relaxation and single point, in our DFT code, 5 runs (156 to 157 atoms): 153 to 514 s each on 8 vCPUs (AMD EPYC, Intel Xeon).", "single points in HSE06, DD-PBE0, HISS, with the search for lower states, in our DFT code, 4 runs (156 to 157 atoms): 35 to 104 s each on one H100.", "HSE06 relaxation and single point, in our DFT code, 5 runs (156 to 157 atoms): 19 to 46 s each on one H100.", "r²SCAN force constants by finite differences, in our DFT code, 3 runs (156 to 157 atoms): 310 to 415 s each on 8 vCPUs (AMD EPYC, Intel Xeon).", "the molecule O₂ in each method, in our DFT code (2 atoms): 43 s on one H200.", "single points in r²SCAN, HSE06, DD-PBE0, HISS, with the search for lower states, in our DFT code (156 atoms): 112 s on one H100.", "single points in HSE06, with the search for lower states, in our DFT code (156 atoms): 38 s on one H100."]}